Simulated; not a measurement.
{"formula": "CaCr2O4", "space_group": "Fd-3m", "property": "Bader charges", "method": {"name": "r²SCAN+U (U = 1 eV on Cr), with Bader's analysis of the density", "program": "our DFT code", "known_error": "In our tests on over 100 crystals, our DFT code's and VASP's mean charges of an element differed by 0.01 e in the median, and by about 0.3 e at most, in perchlorates, where our DFT code's match a calculation with all the electrons."}, "notes": ["A Bader charge is not an oxidation state: in a salt it's usually smaller, and in an alloy it also counts how the atoms share the space.", "Our own script averages the atoms' charges, and gives any maximum of the density on a bond between two like atoms of a non-metal or metalloid to those atoms.", "The remaining notes are on the crystal's structure and ground state.", "In our tests on oxides, the gap in r²SCAN with a U missed measured ones by 0.5 eV on average, and was about as often too wide as too narrow.", "r²SCAN+U can choose the wrong magnetic order, or give one to a crystal that really has none."], "structure": {"origin_choice": 2, "cell": {"a": 8.694}, "sites": [["Ca", "8a", 0.125, 0.125, 0.125], ["Cr", "16d", 0.5, 0.5, 0.5], ["O", "32e", 0.2692, 0.2692, 0.2692]], "relaxed_in": "r²SCAN+U (U = 1 eV on Cr)", "starting_structure": "a calculated one from the Open Quantum Materials Database"}, "values": {"mean_charges_e": {"Ca": 1.56, "Cr": 1.85, "O": -1.31}, "mean_basin_volumes_Å3": {"Ca": 12.9, "Cr": 8.2, "O": 13.2}}, "ground_state": {"method": "r²SCAN+U", "program": "our DFT code", "energy_above_hull_meV_per_atom": 67, "magnetic_order": "ferromagnetic"}, "notes_on_the_results": {"notes": ["The remaining notes are on the crystal's structure and ground state.", "The crystal lies 67 meV per atom above another structure of this formula, a measured one (COD 2002210) in space group Pnma."]}, "run_times": {"this_property": ["Our DFT code, r²SCAN+U single point with Bader charges (14 atoms, 6×6×6 k-mesh, spin-polarised): 38 s on 4 vCPUs (Intel Xeon)."]}}